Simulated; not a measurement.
{"formula": "MnRhCu14", "space_group": "Amm2", "property": "magnetic ground state among collinear orders", "method": {"name": "r²SCAN", "program": "dft", "known_error": "On metals of V to Ni other than oxides and halides in our tests, it told rightly whether a magnet has a net moment or is an antiferromagnet in 82 of 96, made strong magnets' net moments 14% too large on average, and gave moments to 13 of 22 that have no magnetic order. Its competing phases and elements may have used any of our builds. Put on one zero, their energies agreed within 0.13 meV per atom in nine of ten, but about one magnetic run in fifty ended in another state."}, "notes": ["The moments are spins alone, and a site's is that within a sphere whose radius is about 0.4 of its atom's shortest bond.", "Plain r²SCAN's moments in the antiferromagnetic metals that we tested were about right where the measured ones are large, but 1 to 2 μB too high where those are about 2 μB or less. Plain r²SCAN also gives moments, small or large, to many metals that have no magnetic order."], "caution": "Some of these results are doubtful; see the notes after them.", "structure": {"cell": {"a": 8.377, "b": 5.088, "c": 8.888}, "sites": [["Mn", "2a", 0, 0, 0], ["Rh", "2a", 0, 0, 0.4987], ["Cu", "2b", 0.5, 0, 0.1663], ["Cu", "2b", 0.5, 0, 0.6668], ["Cu", "4c", 0.2522, 0, 0.33], ["Cu", "4c", 0.2524, 0, 0.8302], ["Cu", "4d", 0, 0.2493, 0.7481], ["Cu", "4e", 0.5, 0.2496, 0.9148], ["Cu", "8f", 0.2567, 0.2502, 0.0819]], "relaxed_in": "r²SCAN", "starting_structure": "a calculated one from the Alexandria database"}, "values": {"magnetic_order": "antiferromagnetic", "kind_of_order_is_decided_in_this_method": true, "net_moment_μB_per_formula_unit": 0.0, "site_moments_μB": {"Mn": [3.86, -3.86], "Rh": [0.15, -0.15]}, "list_of_orders": [{"order": "the ground state's order (spins opposed in 2/3 of the Mn–Mn pairs at 5.11 Å and all at 8.38 Å)", "energy_meV_per_magnetic_atom": -47}, {"order": "spins opposed in 2/3 of the Mn–Mn pairs at 5.11 Å and none at 8.38 Å", "energy_meV_per_magnetic_atom": -38}, {"order": "parallel spins", "energy_meV_per_magnetic_atom": 0}, {"order": "spins opposed in none of the Mn–Mn pairs at 5.11 Å and all at 8.38 Å", "energy_meV_per_magnetic_atom": 12.2}]}, "ground_state": {"method": "r²SCAN", "program": "dft", "energy_above_hull_meV_per_atom": 40}, "notes_on_the_results": {"notes": ["By their coarse meshes of k-points, the list's energies can be several meV off.", "Spins are parallel out to 5.09 Å, and opposed in all of the Mn–Mn pairs at 5.12 Å. The spins form alternating (102) layers, 3.9 Å apart.", "This is the lowest state found from six collinear starts. The list's distances and energies, per Mn, are from rougher runs with fewer k-points, on the structure relaxed from parallel spins. With the two compared states relaxed and with the full k-points, this state lies 38 meV per Mn below parallel spins. The list leaves out further states, from +2.9 up."]}}